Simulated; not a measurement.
{"formula": "Gd3ZnO", "space_group": "Pm-3m", "property": "surface energy and work function", "of": {"face": "(1 1 0)", "termination": "half a plane of Gd, with GdZnO at 1.68 Å beneath it as cut"}, "method": {"name": "r²SCAN on a slab", "program": "dft", "known_error": "In our r²SCAN tests on four faces of Fe and Ni, work functions were 0.25 to 1.0 eV too low, and Fe's mean surface energy matched measurement; other magnets' are untested."}, "notes": ["The slab was started in the crystal's magnetic order, and no other was tried at the face.", "The surface stress is rough: in our test on one face of a metal, it went from 0.8 to 1.9 N/m with the mesh and the thickness.", "The moments are sizes, for each element's outermost atoms, however deep those lie. Each is within a sphere whose radius is about 0.4 of its atom's shortest bond, so a change in that bond at the face changes the value by that alone.", "The cut leaves half of one plane on each side, and a face that ends in a whole plane can have very different values.", "The cut breaks 24.8 Gd–Gd (3.37 to 3.39 Å), 18.6 Gd–Zn (3.36 to 3.40 Å) and 6.2 Gd–O (2.38 Å) bonds per nm², for the two new faces together.", "The slab is bare and stoichiometric. A learned potential (PET-OMat, with Tb for Gd) chose its cut and starting positions, from which r²SCAN relaxed it, with its middle held. A reconstruction may have been missed, and no other thickness was tried.", "The remaining notes are on the crystal's structure and ground state.", "r²SCAN can choose the wrong magnetic order in a metal."], "caution": "Some of these results are doubtful; see the notes after them.", "structure": {"cell": {"a": 4.776}, "sites": [["Gd", "3c", 0, 0.5, 0.5], ["Zn", "1a", 0, 0, 0], ["O", "1b", 0.5, 0.5, 0.5]], "relaxed_in": "r²SCAN", "starting_structure": "a calculated one from the Alexandria database", "slab": {"atoms": 40, "thickness_A": 13.5, "surface_cell": {"a": 6.74, "b": 9.59, "gamma": 90.0}}}, "values": {"surface_energy_J_per_m2": 1.07, "work_function_eV": 2.75, "tensile_surface_stress_averaged_over_directions_N_per_m": 2.1, "outer_atoms_move_out_from_slab_middle_A": {"Gd": -0.42}, "moment_within_spheres_of_topmost_atoms_μB": {"Gd": 7.06}, "their_moment_within_spheres_in_the_crystal_μB": {"Gd": 7.04}}, "ground_state": {"method": "r²SCAN", "program": "dft", "energy_above_hull_meV_per_atom": 79, "magnetic_order": "antiferromagnetic"}, "notes_on_the_results": {"notes": ["Relaxed in a learned potential, the crystal itself gains a little by distorting, which may have lowered this surface energy by up to 0.06 J/m².", "The remaining notes are on the crystal's structure and ground state.", "In its magnetic order, a distortion strains the crystal by up to 0.4% and shifts atoms by up to 0.03 Å, which is averaged out in the structure that is given."]}, "run_times": {"this_property": ["The learned potential PET-OMat, first guess at the structure, which DFT may not use (10 atoms): 9 s on 4 vCPUs (AMD EPYC).", "The learned potential PET-OMat, screening and relaxations of candidate slabs, 3 runs (at most 96 atoms): from 59 s (1 face) to 4.9 min (7 faces) on 16 vCPUs, summing to 7.6 min.", "r²SCAN relaxation in a fixed cell, 3 runs (spin-polarised, cell with vacuum): from 5 s (20 atoms, 64 k-points, 4 steps) to 14 s (40 atoms, 24 k-points, 6 steps) on one H100 GPU, summing to 26 s.", "r²SCAN relaxation in a fixed cell, 2 runs (40 atoms, 24 k-points, spin-polarised, cell with vacuum): 6.2 min (5 steps) and 14 min (6 steps) on 16 vCPUs (Intel Xeon).", "r²SCAN single point, 6 runs (spin-polarised): from 18 s (10 atoms, 1,008 k-points) to 8.1 min (40 atoms, 54 k-points, cell with vacuum) on 16 vCPUs, summing to 23 min.", "r²SCAN single point (20 atoms, 144 k-points, spin-polarised, cell with vacuum): 8.2 min on 4 vCPUs (Intel Xeon Platinum 8488C).", "r²SCAN single point (10 atoms, 1,080 k-points, spin-polarised): 8 s on one H100 GPU.", "Together these used 14 vCPU-hours and 34 s of an H100.", "These runs were for 5 cuts of its faces together."]}}